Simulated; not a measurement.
{"formula": "K2SmPuTe4", "space_group": "P2/m", "property": "effective masses", "method": {"name": "r²SCAN+rVV10 without spin–orbit coupling or phonons, as the bare bands' conductivity masses, averaged over each edge's carriers at 300 K", "program": "Our DFT code and BoltzTraP2 26.3.1", "known_error": "We have no test on magnets or on bands as narrow as its electrons', whose masses depend strongly on the functional, and whose real carriers often hop as small polarons."}, "notes": ["A carrier's mass is the harmonic mean over directions.", "The distance to the next band is the least at one k-point, among the states within 0.1 eV of the edge.", "Real 4f levels, which are left out, can lie within the gap, and then take the place of a band edge.", "The moments are held in their order, which a real crystal may have lost at 300 K. Another order, even of nearly the same energy, can halve or double a heavy mass.", "Values are capped at 50 mₑ. A heavier mass is only rough, and the interpolation's noise can make it far too light.", "In reality an actinide's 5f bands are much changed by spin–orbit coupling and by correlation, which are left out, so the figures for any edge that is made of them are only a rough guide.", "The remaining notes are on the crystal's structure and ground state.", "Sm is calculated as trivalent, with its 4f electrons held in the core, so their moment and levels are left out. Its PAW file is pslibrary's, regenerated with an added f projector that was set by agreement with VASP.", "Sm's empty 4f level may really lie below the conduction band, and narrow the gap.", "A partly filled 5f shell has several states in r²SCAN, and a calculation can end in one that is up to 0.1 eV per atom above the lowest, with another gap and another ranking of the magnetic orders.", "With moments on an open 5f shell, the gap in r²SCAN+rVV10 was typically one to two thirds of HSE06's in our tests, both without spin–orbit coupling, which may narrow them.", "The ground state's values with spin–orbit coupling are our DFT code's without it, plus the changes that VASP finds in r²SCAN, since our DFT code can't add it with our PAW files that hold 4f electrons in the core.", "r²SCAN+rVV10 can choose the wrong magnetic order, or give one to a crystal that really has none."], "caution": "Some of these results are doubtful; see the notes after them.", "structure": {"cell": {"a": 7.92, "b": 4.547, "c": 8.484, "beta": 108.04}, "sites": [["K", "1a", 0, 0, 0], ["K", "1e", 0.5, 0.5, 0], ["Sm", "1f", 0, 0.5, 0.5], ["Pu", "1g", 0.5, 0, 0.5], ["Te", "2m", 0.237, 0, 0.7154], ["Te", "2n", 0.2604, 0.5, 0.2852]], "relaxed_in": "r²SCAN+rVV10", "starting_structure": "a calculated one from the Alexandria database"}, "values": {"electron_mass_mₑ": 11, "electron_masses_by_direction_mₑ": {"along b": 5.5, "at 2° from a": 13, "at 2° from the normal to the ab plane": "over 50"}, "electron_density_of_states_mass_mₑ": 14, "effective_density_of_conduction_states_at_300_K_per_cm3": 1.4e+21, "distance_to_the_next_conduction_band_of_its_spin_eV": 0.0, "hole_mass_mₑ": 0.81, "hole_masses_by_direction_mₑ": {"at 3° from a": 0.37, "along b": 1.2, "at 3° from the normal to the ab plane": 4.6}, "hole_density_of_states_mass_mₑ": 0.98, "effective_density_of_valence_states_at_300_K_per_cm3": 2.4e+19, "distance_to_the_next_valence_band_of_its_spin_eV": 0.06}, "ground_state": {"method": "r²SCAN+rVV10", "program": "our DFT code", "energy_above_hull_meV_per_atom": 0, "magnetic_order_without_4f_moments": "antiferromagnetic"}, "notes_on_the_results": {"notes": ["Electrons: 5.45 mₑ along b, 13.0 at 2° from a and 170 at 2° from the normal to the ab plane, with a harmonic mean of 11.3. Their density-of-states mass, with all bands and valleys, is 14.3 mₑ. At the edge's own wavevector, the next band of its spin lies 0.11 eV higher. Among the states within 0.1 eV of the edge, that vertical distance falls to zero.", "HSE06 puts a band edge in another valley, so the masses may differ from these.", "The gap of these bands, 0.79 eV, is well under HSE06's, 1.88, so their edges may be other states than the real ones, or have other shapes.", "The magnetic cell is twice as large as the crystal's primitive cell. That folds the bands, so the next band can be the same one, brought from another wavevector.", "The remaining notes are on the crystal's structure and ground state.", "The ground state's moments on plutonium are the spins alone, without the orbital moments that spin–orbit coupling brings. The real moments on plutonium, and their order, may be quite different, or they may vanish."]}, "run_times": {"this_property": ["Our DFT code, r²SCAN+rVV10 single point with band energies, 7 runs (16 atoms, 64 k-points, spin-polarised): from 2.7 min (bands at 30 k-points) to 20 min (bands at 220 k-points) on 16 vCPUs (Intel Xeon), summing to 47 min.", "BoltzTraP2, band interpolation and Boltzmann transport (16 atoms, 12 bands, 610 irreducible k-points): 18 s on 4 vCPUs (Intel Xeon).", "Together these used 13 vCPU-hours."]}}